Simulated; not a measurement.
{"formula": "AlTi3N4", "space_group": "Pm-3m", "property": "Raman spectrum", "method": {"name": "harmonic modes at Γ, from force constants by perturbation theory in r²SCAN", "program": "The DFT code, with our own scripts for the modes and their symmetries", "known_error": "In our tests on 8 metals, half of 23 measured Raman lines were met within 2.1%, but three were 13 to 15% off."}, "notes": ["The k-points can move a metal's low modes far: in our tests a denser mesh raised one by half in one metal, and made a large imaginary one real in another."], "caution": "Some of these results are doubtful; see the notes after them.", "structure": {"cell": {"a": 4.201}, "sites": [["Al", "1a", 0, 0, 0], ["Ti", "3c", 0, 0.5, 0.5], ["N", "1b", 0.5, 0.5, 0.5], ["N", "3d", 0.5, 0, 0]], "relaxed_in": "r²SCAN", "starting_structure": "an ordered model of a disordered alloy, made by putting other elements into a structure from the Materials Project or the Crystallography Open Database and relaxing it with the learned potential PET-OMat"}, "values": {"lines_allowed_by_symmetry": 0, "strongest_line_cm-1": null, "strongest_line_percent_of_area": null, "strongest_line_efficiency_1e-9_per_cm_per_sr": 0, "total_efficiency_1e-9_per_cm_per_sr": 0, "lines": [], "optical_modes_by_where_symmetry_allows_them": {"infrared": "5T1u", "neither Raman nor infrared": "2T2u"}}, "ground_state": {"method": "r²SCAN", "program": "dft", "energy_above_hull_meV_per_atom": 169, "magnetic_order": "none"}, "notes_on_the_results": {"notes": ["There is no first-order Raman line. Weaker scattering by pairs of phonons isn't calculated.", "Its harmonic spectrum, by frozen waves, has a mode of 66i cm⁻¹ at R, so the crystal may distort at 0 K, and all of this is for the undistorted structure."]}, "run_times": {"this_property": ["r²SCAN DFPT Γ-point phonons with their ground state (8 atoms, 1,372 k-points): 2.0 min on 16 vCPUs (AMD EPYC)."]}}